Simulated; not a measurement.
{"material": "monolayer WSi₂N₄ on IrTe₂", "family": "contacts to monolayer semiconductors", "design": {"channel": "WSi2N4", "contact": "IrTe2", "face": null}, "system": "monolayer WSi₂N₄ on IrTe₂", "channel": "WSi₂N₄", "contact": "IrTe₂", "contact_structure": "1T", "contact_face": "(0001)", "method": "One unstrained sheet on a slab of the contact, relaxed in r²SCAN+rVV10 by our DFT code, with 0.1 eV of Gaussian smearing, from a structure that the learned potential PET-MAD had chosen and relaxed. The free sheet's HSE06 band edges, with spin–orbit shifts from r²SCAN in VASP, are placed by the electrostatic potential at the sheet's innermost atoms. The values are the cells' weighted mean.", "check_against_measurements": {"summary": "Against published spectra of 18 monolayers on clean conductors (such as those of Bruix et al.), hole barriers were 0.20 eV off (root mean square, and 0.64 at worst), and the change from one channel to another 0.13 eV off, while three monolayer transistors' electron barriers (Xing et al. and Liu et al.) were 0.16 to 0.63 eV under the calculated ones. The change from one contact to another is much less sure: in those spectra it was 0.23 eV off, no better than predicting no change (0.20), and in devices, mostly of thicker flakes that were calculated as one sheet, it was 0.34 eV off against 0.42, a gain that rests on one laboratory's series, with only 5 of 14 large calculated changes measured at half their size or more. One more measured contact gave no result, as its relaxation didn't settle. A later comparison, with one spectrum each of MoSSe, WSSe, PtTe₂, phosphorene, arsenene and PbI₂ (such as that of Sakano et al.), was worse: their hole barriers were 0.38 eV off (0.73 for phosphorene), and a change of channel 0.41 eV, against 0.73 for predicting none. Beyond those, only the dichalcogenides of Mo and W, PtSe₂, InSe and GaSe were compared. The other properties, the metallic compounds and most of the other contacts weren't.", "properties": {"electron barrier": {"bar": "missed, with an error of 0.23 eV in a change of contact in spectra, against 0.20 for predicting no change, though it met the bar in devices and, over all the spectra, for a change of channel", "least_change_taken_as_resolved": "0.45 eV"}, "hole barrier": {"bar": "missed, with an error of 0.23 eV in a change of contact in spectra, against 0.20 for predicting no change, though it met the bar in devices and, over all the spectra, for a change of channel", "least_change_taken_as_resolved": "0.45 eV"}}, "failed": {"a barrier's change between two contacts, against spectra": "an error in a change of 0.23 eV, against a bar of 0.40 and 0.20 for predicting no change, though it beat that against devices"}}, "limits": "This is an ideal, clean and static contact to an undoped sheet, unlike a metal that is evaporated straight onto one. The free sheet's edges are moved rigidly, which leaves out the contact's screening of the gap and the mixing of their states. Barriers read from transistors can be far lower. Only pure Fe, Co and Ni have spin, and no charge density wave is looked for, though a contact's free top layer can relax into one. The sheet can shift one thin slab's work function by up to about 0.3 eV.", "definitions": "The electron barrier is the sheet's conduction edge less the Fermi level, and the hole barrier the Fermi level less its valence edge. The spacing is between the two facing planes of atoms. The work of separation parts the two without letting either relax.", "free_sheet": {"structure": "MoSi₂N₄ type (α₁)", "lattice_A": [2.892, 2.892], "ionisation_energy_eV": 5.548, "electron_affinity_eV": 2.854}, "values": {"electron_barrier_eV": 1.975, "hole_barrier_eV": 0.719, "work_function_of_slab_underside_eV": 5.107, "vacuum_level_change_on_adding_sheet_eV": -0.275, "rigid_work_of_separation_J_per_m2": 0.288, "spacing_between_outer_planes_A": 3.521}, "cells": [{"contact_thickness": "2 layers", "contact_strains": [-0.0003, -0.0003], "area_A2": 94.15, "weight": 1, "values": {"electron_barrier_eV": 1.975, "hole_barrier_eV": 0.719, "work_function_of_slab_underside_eV": 5.107, "vacuum_level_change_on_adding_sheet_eV": -0.275, "rigid_work_of_separation_J_per_m2": 0.288, "spacing_between_outer_planes_A": 3.521}, "largest_force_eV_per_A": 0.035, "structure_from_learned_potential": {"cell_A": [[-2.892, 10.018, 0.0], [-7.23, -7.513, 0.0], [0.0, 0.0, 32.635]], "symbols": ["W", "N", "Si", "N", "N", "Si", "N", "W", "N", "Si", "N", "N", "Si", "N", "W", "N", "Si", "N", "N", "Si", "N", "W", "N", "Si", "N", "N", "Si", "N", "W", "N", "Si", "N", "N", "Si", "N", "W", "N", "Si", "N", "N", "Si", "N", "W", "N", "Si", "N", "N", "Si", "N", "W", "N", "Si", "N", "N", "Si", "N", "W", "N", "Si", "N", "N", "Si", "N", "W", "N", "Si", "N", "N", "Si", "N", "W", "N", "Si", "N", "N", "Si", "N", "W", "N", "Si", "N", "N", "Si", "N", "W", "N", "Si", "N", "N", "Si", "N", "Te", "Te", "Te", "Te", "Te", "Te", "Te", "Ir", "Ir", "Ir", "Ir", "Ir", "Ir", "Ir", "Te", "Te", "Te", "Te", "Te", "Te", "Te", "Te", "Te", "Te", "Te", "Te", "Te", "Te", "Ir", "Ir", "Ir", "Ir", "Ir", "Ir", "Ir", "Te", "Te", "Te", "Te", "Te", "Te", "Te"], "positions_A": [[-6.782, -5.371, 22.134], [-6.783, -3.701, 23.4], [-6.782, -3.703, 25.126], [-5.336, -4.537, 25.634], [-6.781, -3.702, 20.863], [-6.778, -3.702, 19.134], [-5.332, -4.54, 18.647], [-8.228, -2.867, 22.126], [-8.228, -1.198, 23.397], [-8.228, -1.199, 25.124], [-6.782, -2.033, 25.633], [-8.227, -1.198, 20.854], [-8.225, -1.198, 19.121], [-6.777, -2.034, 18.632], [-9.673, -0.363, 22.126], [-9.675, 1.306, 23.4], [-9.674, 1.304, 25.126], [-8.228, 0.47, 25.633], [-9.673, 1.308, 20.864], [-9.672, 1.308, 19.134], [-8.227, 0.477, 18.635], [-5.335, -2.867, 22.131], [-5.336, -1.198, 23.4], [-5.336, -1.199, 25.126], [-3.89, -2.033, 25.635], [-5.335, -1.198, 20.861], [-5.333, -1.198, 19.132], [-3.887, -2.034, 18.634], [-6.782, -0.364, 22.129], [-6.782, 1.305, 23.401], [-6.782, 1.304, 25.127], [-5.335, 0.471, 25.635], [-6.782, 1.306, 20.865], [-6.78, 1.307, 19.137], [-5.336, 0.472, 18.636], [-8.227, 2.141, 22.134], [-8.228, 3.812, 23.403], [-8.228, 3.81, 25.128], [-6.781, 2.975, 25.635], [-8.227, 3.811, 20.873], [-8.226, 3.811, 19.15], [-6.784, 2.977, 18.647], [-3.889, -0.362, 22.13], [-3.89, 1.307, 23.4], [-3.89, 1.305, 25.126], [-2.444, 0.47, 25.635], [-3.89, 1.307, 20.861], [-3.889, 1.306, 19.132], [-2.441, 0.474, 18.636], [-5.336, 2.142, 22.131], [-5.335, 3.812, 23.4], [-5.336, 3.809, 25.126], [-3.889, 2.975, 25.634], [-5.336, 3.811, 20.863], [-5.335, 3.81, 19.134], [-3.892, 2.975, 18.633], [-6.78, 4.647, 22.134], [-6.781, 6.317, 23.401], [-6.782, 6.314, 25.126], [-5.335, 5.48, 25.633], [-6.78, 6.315, 20.864], [-6.779, 6.316, 19.136], [-5.337, 5.479, 18.634], [-0.998, -0.362, 22.131], [-1.0, 1.308, 23.401], [-0.999, 1.305, 25.126], [0.448, 0.47, 25.634], [-0.998, 1.308, 20.864], [-0.996, 1.308, 19.137], [0.452, 0.476, 18.647], [-2.444, 2.143, 22.129], [-2.444, 3.812, 23.397], [-2.444, 3.81, 25.123], [-0.998, 2.976, 25.633], [-2.444, 3.812, 20.854], [-2.442, 3.812, 19.12], [-0.992, 2.975, 18.634], [-3.888, 4.647, 22.126], [-3.889, 6.316, 23.397], [-3.89, 6.314, 25.124], [-2.444, 5.48, 25.632], [-3.888, 6.316, 20.854], [-3.888, 6.316, 19.12], [-2.442, 5.482, 18.62], [-5.334, 7.151, 22.129], [-5.336, 8.82, 23.4], [-5.336, 8.818, 25.126], [-3.89, 7.983, 25.633], [-5.335, 8.821, 20.861], [-5.334, 8.822, 19.132], [-3.888, 7.99, 18.633], [0.022, 0.021, 15.135], [-2.259, 3.261, 15.179], [-3.897, -0.324, 15.166], [-5.562, -3.89, 15.139], [-4.495, 6.477, 15.158], [-6.146, 2.898, 15.132], [-7.828, -0.707, 15.155], [-2.046, 0.999, 13.776], [-4.287, 4.219, 13.752], [-5.965, 0.61, 13.773], [-7.642, -2.971, 13.754], [-3.677, -2.592, 13.776], [-8.229, 3.846, 13.775], [-2.642, 7.77, 13.749], [-1.825, -1.268, 12.401], [-4.112, 1.94, 12.393], [-5.756, -1.652, 12.405], [-7.403, -5.229, 12.383], [-6.371, 5.166, 12.396], [-8.015, 1.59, 12.388], [-2.444, 5.525, 12.348], [0.0, 0.0, 9.771], [-2.272, 3.22, 9.771], [-3.925, -0.358, 9.771], [-5.577, -3.936, 9.771], [-4.544, 6.44, 9.771], [-6.197, 2.862, 9.771], [-7.849, -0.716, 9.771], [-2.066, 0.954, 8.411], [-4.338, 4.174, 8.411], [-5.99, 0.596, 8.411], [-7.643, -2.981, 8.411], [-3.718, -2.624, 8.411], [-8.262, 3.816, 8.411], [-2.685, 7.752, 8.411], [-1.859, -1.312, 7.0], [-4.131, 1.908, 7.0], [-5.784, -1.67, 7.0], [-7.436, -5.247, 7.0], [-6.403, 5.128, 7.0], [-8.056, 1.55, 7.0], [-2.479, 5.486, 7.0]]}, "structure_after_dft": {"cell_A": [[-2.892, 10.018, 0.0], [-7.23, -7.513, 0.0], [0.0, 0.0, 32.635]], "symbols": ["W", "N", "Si", "N", "N", "Si", "N", "W", "N", "Si", "N", "N", "Si", "N", "W", "N", "Si", "N", "N", "Si", "N", "W", "N", "Si", "N", "N", "Si", "N", "W", "N", "Si", "N", "N", "Si", "N", "W", "N", "Si", "N", "N", "Si", "N", "W", "N", "Si", "N", "N", "Si", "N", "W", "N", "Si", "N", "N", "Si", "N", "W", "N", "Si", "N", "N", "Si", "N", "W", "N", "Si", "N", "N", "Si", "N", "W", "N", "Si", "N", "N", "Si", "N", "W", "N", "Si", "N", "N", "Si", "N", "W", "N", "Si", "N", "N", "Si", "N", "Te", "Te", "Te", "Te", "Te", "Te", "Te", "Ir", "Ir", "Ir", "Ir", "Ir", "Ir", "Ir", "Te", "Te", "Te", "Te", "Te", "Te", "Te", "Te", "Te", "Te", "Te", "Te", "Te", "Te", "Ir", "Ir", "Ir", "Ir", "Ir", "Ir", "Ir", "Te", "Te", "Te", "Te", "Te", "Te", "Te"], "positions_A": [[-6.792, -5.383, 22.136], [-6.792, -3.712, 23.384], [-6.792, -3.713, 25.118], [-5.346, -4.548, 25.613], [-6.791, -3.714, 20.884], [-6.79, -3.714, 19.15], [-5.344, -4.552, 18.669], [-8.238, -2.878, 22.131], [-8.238, -1.21, 23.382], [-8.238, -1.209, 25.116], [-6.792, -2.043, 25.611], [-8.238, -1.21, 20.878], [-8.237, -1.209, 19.141], [-6.79, -2.046, 18.652], [-9.683, -0.375, 22.131], [-9.684, 1.294, 23.384], [-9.684, 1.295, 25.118], [-8.238, 0.46, 25.611], [-9.684, 1.296, 20.884], [-9.684, 1.297, 19.15], [-8.239, 0.464, 18.658], [-5.345, -2.878, 22.133], [-5.345, -1.209, 23.383], [-5.346, -1.209, 25.117], [-3.9, -2.043, 25.612], [-5.345, -1.21, 20.88], [-5.345, -1.21, 19.144], [-3.899, -2.047, 18.654], [-6.792, -0.375, 22.132], [-6.791, 1.294, 23.385], [-6.791, 1.295, 25.119], [-5.345, 0.461, 25.612], [-6.792, 1.294, 20.885], [-6.793, 1.295, 19.152], [-5.348, 0.461, 18.654], [-8.238, 2.129, 22.136], [-8.237, 3.8, 23.387], [-8.237, 3.8, 25.12], [-6.791, 2.965, 25.613], [-8.237, 3.8, 20.892], [-8.238, 3.799, 19.161], [-6.796, 2.965, 18.67], [-3.9, -0.374, 22.131], [-3.899, 1.295, 23.383], [-3.899, 1.295, 25.117], [-2.454, 0.46, 25.612], [-3.9, 1.295, 20.88], [-3.901, 1.295, 19.145], [-2.452, 0.462, 18.654], [-5.346, 2.13, 22.134], [-5.344, 3.8, 23.384], [-5.345, 3.8, 25.118], [-3.899, 2.965, 25.611], [-5.346, 3.799, 20.884], [-5.347, 3.798, 19.15], [-3.903, 2.964, 18.653], [-6.791, 4.635, 22.136], [-6.791, 6.305, 23.384], [-6.791, 6.305, 25.119], [-5.345, 5.47, 25.611], [-6.791, 6.304, 20.885], [-6.791, 6.303, 19.151], [-5.348, 5.466, 18.658], [-1.008, -0.374, 22.133], [-1.009, 1.296, 23.384], [-1.008, 1.296, 25.118], [0.438, 0.46, 25.613], [-1.008, 1.296, 20.885], [-1.007, 1.296, 19.151], [0.44, 0.463, 18.67], [-2.454, 2.131, 22.132], [-2.454, 3.8, 23.382], [-2.454, 3.8, 25.116], [-1.008, 2.965, 25.611], [-2.454, 3.8, 20.877], [-2.454, 3.799, 19.14], [-1.004, 2.964, 18.658], [-3.899, 4.635, 22.131], [-3.899, 6.304, 23.382], [-3.9, 6.304, 25.116], [-2.454, 5.47, 25.61], [-3.899, 6.304, 20.878], [-3.9, 6.304, 19.141], [-2.454, 5.469, 18.646], [-5.345, 7.139, 22.132], [-5.346, 8.809, 23.383], [-5.346, 8.809, 25.117], [-3.9, 7.974, 25.611], [-5.345, 8.809, 20.88], [-5.345, 8.809, 19.145], [-3.899, 7.976, 18.653], [-0.002, -0.01, 15.125], [-2.277, 3.226, 15.148], [-3.922, -0.355, 15.154], [-5.584, -3.929, 15.126], [-4.537, 6.447, 15.149], [-6.182, 2.867, 15.121], [-7.85, -0.724, 15.134], [-2.072, 0.957, 13.771], [-4.327, 4.193, 13.757], [-5.981, 0.591, 13.765], [-7.655, -2.986, 13.755], [-3.712, -2.616, 13.771], [-8.262, 3.816, 13.762], [-2.685, 7.74, 13.751], [-1.859, -1.305, 12.385], [-4.13, 1.918, 12.386], [-5.786, -1.676, 12.39], [-7.441, -5.253, 12.381], [-6.403, 5.134, 12.389], [-8.05, 1.546, 12.39], [-2.474, 5.485, 12.356], [0.0, 0.0, 9.764], [-2.272, 3.22, 9.764], [-3.925, -0.358, 9.764], [-5.577, -3.936, 9.764], [-4.544, 6.44, 9.764], [-6.197, 2.862, 9.764], [-7.849, -0.716, 9.764], [-2.066, 0.954, 8.392], [-4.338, 4.174, 8.392], [-5.99, 0.596, 8.392], [-7.643, -2.981, 8.392], [-3.718, -2.624, 8.392], [-8.262, 3.816, 8.392], [-2.685, 7.752, 8.392], [-1.859, -1.312, 7.003], [-4.131, 1.908, 7.003], [-5.784, -1.67, 7.003], [-7.436, -5.247, 7.003], [-6.403, 5.128, 7.003], [-8.056, 1.55, 7.003], [-2.479, 5.486, 7.003]]}}], "run_times": ["starting structure from the learned potential PET-MAD (133 atoms): 87 s on 16 vCPUs (AMD EPYC).", "r²SCAN+rVV10 relaxation in our DFT code (133 atoms): 503 s on 60 vCPUs (AMD EPYC).", "r²SCAN+rVV10 single point in our DFT code (133 atoms): 199 s on 60 vCPUs (Intel Xeon).", "r²SCAN+rVV10 single points on the whole and its two parts in our DFT code (133 atoms): 135 s on 60 vCPUs (AMD EPYC)."]}